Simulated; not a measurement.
{"formula": "CaSnF6", "space_group": "R-3", "property": "electronic permittivity and Born charges", "method": {"name": "HSE06 perturbation theory, with the ions held, on the structure from r²SCAN", "program": "dft", "known_error": "In our tests of HSE06 on 19 crystals without moments, the electronic permittivity was typically 2% from the measured one, and at worst 35% too low."}, "notes": ["The indices and the reflectance, at normal incidence, hold well below the gap and above the vibrations, and the polarisability is by Clausius and Mossotti's relation. A single permittivity is a mean over directions, and the single index and the reflectance follow from the mean electronic permittivity. The principal indices are listed lowest first, and the birefringence is their spread.", "Tensors have x along a and y in the plane of a and b, and a Born tensor is that of the atom at its site's listed position, with a row for each direction of the field.", "The structure's stability wasn't tested in HSE06.", "The values leave out spin–orbit coupling.", "The remaining notes are on the crystal's structure and ground state.", "The gap of a halide in r²SCAN is typically 25 to 35% too narrow, by our tests."], "values": {"electronic_permittivity": 1.87, "refractive_index": 1.37, "principal_refractive_indices": [1.366, 1.366, 1.371], "birefringence": 0.005, "reflectance_below_the_gap": 0.024, "electronic_polarisability_Å3_per_formula_unit": 7.34, "electronic_permittivity_tensor": [[1.87, 0, 0], [0, 1.87, 0], [0, 0, 1.88]], "born_charges_e": [{"site": "Ca", "mean": 2.45, "tensor": [[2.42, -0.16, 0], [0.16, 2.42, 0], [0, 0, 2.51]]}, {"site": "Sn", "mean": 3.7, "tensor": [[3.69, 0.15, 0], [-0.15, 3.69, 0], [0, 0, 3.73]]}, {"site": "F", "mean": -1.03, "tensor": [[-1.12, -0.29, 0.4], [-0.3, -0.91, 0.28], [0.4, 0.27, -1.04]]}]}, "structure": {"cell": {"a": 5.678, "c": 14.707}, "sites": [["Ca", "3a", 0, 0, 0], ["Sn", "3b", 0, 0, 0.5], ["F", "18f", 0.0237, 0.4214, 0.2442]], "relaxed_in": "r²SCAN", "starting_structure": "a calculated one from the Materials Project"}, "ground_state": {"method": "r²SCAN", "program": "dft", "energy_above_hull_meV_per_atom": 0, "magnetic_order": "none"}, "run_times": {"this_property": ["HSE06 single point (8 atoms, 25 k-points): 9 s on 16 vCPUs (AMD EPYC).", "HSE06 DFPT permittivity and Born charges with their ground state (8 atoms, 25 k-points, 72-point k-mesh for the field's response in a reduced basis, 256-point k-mesh for the sum of the electric susceptibility, 3×3×3 k-mesh for the exact exchange in that response): 16 min on 32 vCPUs (AMD EPYC).", "Together these used 8.3 vCPU-hours."]}}